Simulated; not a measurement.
{"formula": "MgZnGeO4", "space_group": "P4_122", "property": "electric field gradients and quadrupole couplings", "method": {"name": "r²SCAN", "program": "dft", "known_error": "In our tests on 74 crystals, 83 quadrupole couplings of various elements lay typically 10% from the measured ones, and within 25% four times in five, though small ones can be far off."}, "notes": ["The gradients are for atoms at rest. Vzz is the tensor's principal value of largest size. A coupling is the size of eQVzz/h, for the isotope's tabulated quadrupole moment Q (Stone, IAEA, INDC(NDS)-0833, 2021). A site's number counts its element's sites in the structure's order.", "The remaining notes are on the crystal's structure and ground state.", "The gap in r²SCAN is typically 20 to 30% too narrow, by our tests."], "caution": "Some of these results are doubtful; see the notes after them.", "values": {"sites": {"Mg": {"Vzz_1e21_V_per_m2": -0.81, "asymmetry": 0.63, "isotope": "25Mg", "quadrupole_coupling_size_MHz": 3.88, "highest_NQR_line_MHz": 1.09}, "Zn": {"Vzz_1e21_V_per_m2": -2.43, "asymmetry": 0.93, "Vzz_axis": "at 35° to its shortest bond (to O)", "isotope": "67Zn", "quadrupole_coupling_size_MHz": 7.17, "highest_NQR_line_MHz": 1.92}, "Ge": {"Vzz_1e21_V_per_m2": 1.77, "asymmetry": 0.71, "isotope": "73Ge", "quadrupole_coupling_size_MHz": 8.38, "highest_NQR_line_MHz": 1.34}, "O1": {"Vzz_1e21_V_per_m2": 7.95, "asymmetry": 0.45, "isotope": "17O", "quadrupole_coupling_size_MHz": 4.92, "highest_NQR_line_MHz": 1.42}, "O2": {"Vzz_1e21_V_per_m2": -7.02, "asymmetry": 0.27, "isotope": "17O", "quadrupole_coupling_size_MHz": 4.35, "highest_NQR_line_MHz": 1.29}}}, "structure": {"cell": {"a": 5.895, "c": 8.255}, "sites": [["Mg", "4a", 0, 0.2494, 0], ["Zn", "4c", 0.249, 0.249, 0.375], ["Ge", "4b", 0.5, 0.246, 0], ["O", "8d", 0.0327, 0.2676, 0.7504], ["O", "8d", 0.2679, 0.4812, 0.9809]], "relaxed_in": "r²SCAN", "starting_structure": "a calculated one from the Open Quantum Materials Database"}, "ground_state": {"method": "r²SCAN", "program": "dft", "energy_above_hull_meV_per_atom": 0, "magnetic_order": "none"}, "notes_on_the_results": {"notes": ["Where the asymmetry is near 1, Vzz's sign and axis say little."]}, "run_times": {"this_property": ["r²SCAN single point with electric field gradients (28 atoms, 150 k-points): 28 s on 4 vCPUs (AMD EPYC)."]}}